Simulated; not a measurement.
{"formula": "NaBrO3", "space_group": "P2_13", "property": "relaxed structure and formation energy", "method": {"name": "r²SCAN", "program": "dft", "known_error": "On oxides and halides in our tests, it missed measured formation enthalpies by 0.07 eV per atom and volumes by 1% on average. Its competing phases and elements may have used one too. Put on one zero, their energies agreed within 0.13 meV per atom in nine of ten, but about one magnetic run in fifty ended in another state."}, "notes": ["A learned potential took the relaxation's first steps, and DFT finished it. No distortion of lower symmetry was looked for, except any that an order of spins or orbitals brings, so the crystal may be unstable against one.", "The hull is built from a list of measured and predicted phases of these elements, in the same method. Most of those were relaxed by a learned potential and then loosely by DFT, which in a few left the potential's cell as it was.", "The formation energy is relative to bcc Na, solid Br₂ and O₂ molecules.", "The gap in r²SCAN is typically 20 to 30% too narrow, by our tests."], "values": {"formation_energy_eV_per_atom": -0.613, "energy_above_hull_meV_per_atom": 127, "cohesive_energy_eV_per_atom": 2.8, "band_gap_eV": 5.19, "gap_is_direct": true, "least_direct_gap_eV": 5.19, "density_g_per_cm3": 3.38, "volume_Å3_per_atom": 14.85, "magnetic_order": "none", "dimensions_of_bonding": 3, "is_polar": false, "nearest_neighbours_Å": {"Br–O": 1.66, "Na–O": 2.4}, "neighbours": {"Na": "6 O (3 at 2.40 and 3 at 2.49 Å) [NaO₆ octahedron, angles 81 to 106°]", "Br": "3 O at 1.66 Å [BrO₃ trigonal pyramid]", "O": "1 Br at 1.66 Å and 2 Na at 2.40 and 2.49 Å"}, "lowest_mixture_of_other_formulas": [{"formula": "O2", "space_group": "C2/m", "share_of_atoms": 0.6, "formation_energy_eV_per_atom": -0.028, "structure_is_from": "the Materials Project"}, {"formula": "NaBr", "space_group": "Fm-3m", "share_of_atoms": 0.4, "formation_energy_eV_per_atom": -1.807, "structure_is_from": "the Materials Project"}], "energy_above_that_mixture_meV_per_atom": 127}, "measured": ["Measured at an unlisted temperature: a = 6.707 Å (Abrahams and Bernstein, Acta Crystallographica B 33, 3601, 1977; COD 2106225). The relaxed volume is 1.6% smaller. In the measured cell, the relaxed fractional coordinates put every atom within 0.04 Å of its measured place.", "The measured enthalpy of formation is −0.693 eV per atom, at 298 K, from a table of selected values, taken here to be of the form with space group P2_13 (assessed by Wagman et al., NBS Technical Note 270-8, 1981). Measured enthalpies take bromine as liquid, and the calculation as solid.", "The measured hardness is 2.31 GPa, a Vickers hardness, under 0.3 to 0.4 N, by indentation, on single crystals (Kishan Rao et al., Bulletin of Materials Science, 2002).", "The measured refractive index is 1.611, on a powder (Swanson et al., NBS Circular 539, 1955).", "The measured elastic constants are C₁₁ = 55.8 GPa, C₁₂ = 17.1 GPa and C₄₄ = 15.1 GPa, at 298 K, by ultrasonic pulse superposition (Srinivasan and Gopal, Solid State Communications, 1975).", "A measured enthalpy of formation is usually for about 298 K, and from the elements in their standard states. It includes zero-point motion and the heat that the compound and its elements take up from 0 K, which a calculated formation energy leaves out.", "Measured: density 3.34 g/cm³ (290.7 K).", "Measured: density 3.339 g/cm³ (cubic, X-ray density).", "Measured: density 3.34 g/cm³ (cubic).", "Measured: formation enthalpy -342.8 kJ/mol.", "Measured: formation enthalpy -334 kJ/mol (298 K).", "Measured: formation enthalpy -343 kJ/mol (cubic, 298 K).", "Measured: optical gap 4.85 eV (single crystal, fundamental absorption, indirect transitions, optical absorption).", "Measured: volume 15.09 Å³/atom (diffraction)."], "structure": {"cell": {"a": 6.671}, "sites": [["Na", "4a", 0.0774, 0.0774, 0.0774], ["Br", "4a", 0.4039, 0.4039, 0.4039], ["O", "12b", 0.0058, 0.2147, 0.4017]], "relaxed_in": "r²SCAN", "before_relaxation": {"source": "a measured one from the Crystallography Open Database", "space_group": "P2_13", "cell": {"a": 6.707}, "sites": [["Na", "4a", 0.0775, 0.0775, 0.0775], ["Br", "4a", 0.4067, 0.4067, 0.4067], ["O", "12b", 0.0085, 0.2118, 0.4036]]}}, "notes_on_the_results": {"notes": ["Through its 6 O, Na shares corners with 6 Na (Na–O–Na 118°) and 6 Br. Through its 3 O, Br shares corners with 6 Na.", "Another structure of this formula, one built by analogy with a form of NaIO₃, in space group Pnma, lies 1 meV per atom above the crystal, which counts as a tie, and its volume is about 3% smaller.", "The relaxed crystal is itself among the listed phases, one from the Materials Project, and the Materials Project or the COD lists a sample in its space group.", "No moments survive from a start with parallel spins.", "The band gap is direct, at a point near k = (0.4, 0, 0). Here k is in the reciprocal axes of the conventional cell."]}, "run_times": {"relaxation_and_ground_state": ["r²SCAN single point, 2 runs (20 atoms): 16 s (32 k-points, spin-polarised) and 19 s (128 k-points) on 4 vCPUs (AMD EPYC).", "r²SCAN relaxation (20 atoms, 32 k-points, 6 steps): 16 s on 4 vCPUs (AMD EPYC).", "r²SCAN single point with band energies, 3 runs (20 atoms, 32 k-points): from 11 s (bands at 7 k-points) to 25 s (bands at 33 k-points) on 4 vCPUs (AMD EPYC), summing to 48 s.", "Together these used 6.6 vCPU-minutes."]}}